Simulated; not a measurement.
{"material": "amorphous Ge₄₈Se₅₂", "nominal_atomic_percent": {"Ge": 48.0, "Se": 52.0}, "how_its_cells_were_made": "A learned potential (a NEP) cooled 6 melts of about 100 atoms (starting temperature 1200 K) at 0.7 K/ps, under 0.3 GPa, and another, PET-MAD, annealed them. VASP, in r²SCAN+rVV10 without spin, then relaxed each glass's atoms and volume at 0 K. The melts were cooled under a load, which was chosen to bring six trial glasses near their measured densities. So fast a quench leaves more disorder than a real glass has, and the composition may really crystallise or unmix.", "cells": 6, "density": {"method": "The volume that VASP's r²SCAN+rVV10 gave after the learned potential's quench.", "known_error": "It was about 4% under the measured density in 32 chalcogenide glasses and films.", "g_per_cm3": 4.75}, "thermal_conductivity": {"method": "Calculated by the harmonic theory of Allen and Feldman, in r²SCAN+rVV10 without spin, by our plane-wave PAW DFT code. That relaxed each cell's atoms again at its volume, to 0.003 eV/Å, and found its force constants by perturbation theory, at 300 eV and Γ. They were interpolated to 4×4×4 wavevectors, with the long-ranged forces of the Born charges. Those forces are left out in cell 3, where the filled and empty levels at that k-point, which may be a defect's, lie within 0.5 eV, and the levels there are smeared by 0.05 eV. A mode's diffusivity sums its couplings to the others by the heat flux, and we gave that sum's delta function a Gaussian's standard deviation of 0.4 to 0.42 meV, which is four spacings of the lower half of the modes. The modes have Bose–Einstein statistics, and the structure is frozen at every temperature. Anharmonicity, the long free paths of sound waves, any electrons' heat and a film's interfaces are left out.", "known_error": "It usually reads low, and it failed its check on changes. For about 35 chalcogenide glasses and films at room temperature, it gave a median of about 0.75 of the measured value, and 0.6 to 1.15 for eight in ten. Most bulk selenides read about 0.7, as did Ge₂Sb₂Te₅, the best-measured film, while one laboratory's films and two Te-rich glasses mostly read high. It followed the changes among bulk Ge–Ga–Se glasses, but among like tellurides it did worse than assuming none. Other temperatures are unchecked, and many such glasses soften or crystallise below 600 K.", "numerical_tests": "In tests on about ten chalcogenide cells, another k-point moved the value at 300 K by up to 4%, and the recommended 500 eV by about 1% at most. Leaving out the Born charges' forces lowered it by 2 to 6%. VASP's force constants, with our own sum, gave 7% more in one cell. Twice the atoms moved GeSe₂'s by −1 ± 3%.", "at_300_k_w_per_m_k": 0.203, "its_standard_error_over_the_cells": 0.005, "by_cell_at_300_k_w_per_m_k": {"1": 0.201, "2": 0.202, "3": 0.201, "4": 0.221, "5": 0.212, "6": 0.182}, "thermal_diffusivity_at_300_k_mm2_per_s": 0.137, "by_temperature_w_per_m_k": {"100 K": 0.179, "150 K": 0.193, "200 K": 0.199, "250 K": 0.201, "300 K": 0.203, "400 K": 0.205, "500 K": 0.206, "600 K": 0.206}}, "minimum_thermal_conductivity": {"method": "Cahill and Pohl's formula, for comparison, with the speeds of sound from Voigt's averages of VASP's r²SCAN+rVV10 elastic constants. For those a learned potential proposed how the ions follow a strain.", "known_error": "It reads high. For about 35 chalcogenides, the value at 300 K was a median 1.3 times the measured one, and 1.1 to 2.1 for eight in ten. Such cells' Young's moduli average about 14% under the measured ones, so the speeds are probably a little low.", "longitudinal_and_transverse_speeds_km_per_s": [2.83, 1.55], "at_300_k_w_per_m_k": 0.36, "at_high_temperature_w_per_m_k": 0.37}, "thermodynamics": {"method": "Our harmonic sums over the same r²SCAN+rVV10 modes of our DFT code, at constant volume.", "known_error": "They weren't checked against measurements. They leave out anharmonicity, expansion, the glass transition and the configurational entropy.", "heat_capacity_j_per_g_k": {"100 K": 0.23, "150 K": 0.275, "200 K": 0.295, "250 K": 0.306, "300 K": 0.313, "400 K": 0.319, "500 K": 0.323, "600 K": 0.324}, "vibrational_entropy_at_300_k_j_per_k_and_mole_of_atoms": 40.1, "zero_point_energy_mev_per_atom": 26.3}, "vibrations": {"method": "Our sums over the same harmonic r²SCAN+rVV10 modes and Allen–Feldman diffusivities of our DFT code, with the cells pooled. A participation ratio is 1 where all atoms share a mode's energy equally.", "known_error": "They weren't checked against measurements. In four cells of various glasses, VASP's wavenumbers agreed within about 5 cm⁻¹ (root mean square). So small a cell describes the lowest band poorly, and overstates a localised mode's participation ratio.", "columns": ["per cent of the modes", "their mean diffusivity in mm²/s", "per cent of the conductivity at 300 K", "their mean participation ratio at Γ", "per cent of the infrared intensity at Γ, by the Born charges of cells 1, 2, 4, 5 and 6"], "by_wavenumber_per_cm": {"0 to 20": [1.3, 0.699, 6.7, 0.24, 0.2], "20 to 40": [6.4, 0.36, 17.6, 0.44, 1.2], "40 to 60": [9.6, 0.267, 19.6, 0.48, 2.4], "60 to 80": [11.3, 0.205, 17.7, 0.49, 4.1], "80 to 100": [11.0, 0.163, 13.6, 0.49, 5.4], "100 to 120": [8.9, 0.118, 7.9, 0.43, 5.4], "120 to 140": [5.4, 0.075, 3.0, 0.3, 6.9], "140 to 160": [5.0, 0.066, 2.4, 0.23, 9.4], "160 to 180": [6.0, 0.057, 2.5, 0.22, 12.0], "180 to 200": [7.7, 0.056, 3.1, 0.24, 12.8], "200 to 220": [6.5, 0.045, 2.1, 0.21, 9.9], "220 to 240": [5.7, 0.037, 1.4, 0.17, 9.1], "240 to 260": [5.5, 0.032, 1.2, 0.14, 9.6], "260 to 280": [4.8, 0.025, 0.8, 0.12, 6.1], "280 to 300": [3.8, 0.016, 0.4, 0.08, 4.0], "300 to 320": [1.0, 0.006, 0.0, 0.04, 1.5], "320 to 340": [0.1, 0.0, 0.0, 0.03, 0.0]}}, "dielectric_response": {"method": "Perturbation theory in r²SCAN+rVV10 by our DFT code, on one shifted k-point, with the ions' part from the harmonic modes at Γ. One soft mode can dominate that part in a cell, so these are medians over cells 1, 2, 4, 5 and 6.", "known_error": "These weren't checked against measurements, and defect levels in a quenched cell's gap can inflate them. In 99 chalcogenide cells the electronic constant was a median 6% above that of a method in VASP, and the static one 9%. In cells 1, 2, 4, 5 and 6, the program warned that the k-points may be too few for this response.", "electronic_dielectric_constant": 11.0, "static_dielectric_constant": 21.5, "mean_born_charges_e": {"Ge": 2.09, "Se": -1.92}}, "run_times": ["r²SCAN+rVV10 relaxation, perturbation theory with a field and Allen–Feldman sums in our DFT code, 5 runs (100 atoms): 835 to 1,015 s each on 16 vCPUs (AMD EPYC).", "r²SCAN+rVV10 relaxation, perturbation theory and Allen–Feldman sums in our DFT code (100 atoms): 921 s on 16 vCPUs (AMD EPYC)."]}